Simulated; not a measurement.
{"formula": "Tl5SbSe6", "space_group": "C2/m", "property": "orbital make-up of the electronic states", "method": {"name": "r²SCAN+rVV10, with Löwdin's projections of the states", "program": "our DFT code", "known_error": "In our tests on 61 crystals, our DFT code and VASP agreed within 0.05 eV on a centre and 1 point on a share nine times in ten, but another choice of orbitals often changes a share by 10 to 60% of itself, and typically moves a centre by 0.1 eV, or by 0.3 for an early metal's d and 0.7 for a metal's p."}, "notes": ["Our DFT code projects the states on free atoms' orbitals, made orthogonal by Löwdin's method, and our own script averages over energy, so counts and shares are approximate.", "A shell's centre is the mean energy of the middle 80% of its filled states, over all its element's atoms, and its marks are the means around their 10% and 90% points. Its count includes its share of the bonds, so a formally empty shell has one too.", "Energies are from the Fermi level, and states are counted down to −17 eV. A shell may have gaps between its marks, so its centre is a mean and needn't be a level. Weight in a distant band can pull a mark far out, and the centre too.", "Densities of states are of both spins, and are converged to about 5%, except beside narrow peaks and in dips. Those at the Fermi level are averaged over about 0.1 eV, so beside a steep edge they take in its tail.", "The rest of the states lies in shells that aren't named, such as most elements' outer s, or in no orbital, as between the atoms.", "These states are calculated without spin–orbit coupling, which would split Sb 5p, Se 4p and Tl 6p."], "structure": {"cell": {"a": 7.19, "b": 12.465, "c": 7.76, "beta": 108.12}, "sites": [["Tl", "2a", 0, 0, 0], ["Tl", "4g", 0, 0.3327, 0], ["Tl", "4h", 0, 0.1664, 0.5], ["Sb", "2d", 0, 0.5, 0.5], ["Se", "4i", 0.2423, 0, 0.7194], ["Se", "8j", 0.2386, 0.3343, 0.7191]], "relaxed_in": "r²SCAN+rVV10", "starting_structure": "a calculated one from the Alexandria database"}, "values": {"filled_shells": {"Tl 6s": {"electrons_per_atom": 1.6, "centre_eV": -5.34, "lower_mark_eV": -7.5, "upper_mark_eV": -1.2}, "Tl 6p": {"electrons_per_atom": 1.2, "centre_eV": null, "lower_mark_eV": null, "upper_mark_eV": -1.4}, "Sb 5s": {"electrons_per_atom": 1.9, "centre_eV": -8.32, "lower_mark_eV": -12.2, "upper_mark_eV": -0.9}, "Sb 5p": {"electrons_per_atom": 2.4, "centre_eV": null, "lower_mark_eV": null, "upper_mark_eV": -2.1}, "Se 4p": {"electrons_per_atom": 4.4, "centre_eV": -2.68, "lower_mark_eV": -6.0, "upper_mark_eV": -0.9}}, "states_at_the_fermi_level_per_eV_per_atom": 0.18, "mean_states_per_eV_per_atom_in_ranges_from_the_fermi_level": {"−1.5 to 0 eV": 0.47, "−0.3 to 0 eV": 0.28, "0 to 0.3 eV": 0.23, "0 to 1.5 eV": 0.23}, "shares_at_the_fermi_level_percent": {"Se 4p": 57, "Tl 6s": 24, "Tl 6p": 10, "Sb 5s": 4, "Sb 5p": 2, "the rest": 3}, "states_at_the_fermi_level_per_eV_per_atom_of_its_element": {"Tl 6s": 0.11, "Tl 6p": 0.046, "Sb 5s": 0.079, "Sb 5p": 0.036, "Se 4p": 0.21}}, "ground_state": {"method": "r²SCAN+rVV10", "program": "our DFT code", "energy_above_hull_meV_per_atom": 30, "magnetic_order": "none"}, "notes_on_the_results": {"notes": ["Part of Tl 6p lies far down, among the s bands, which pull its lower mark down to −13.4 eV, and can pull its centre too, which comes out at −5.16 eV, so neither is given as a value.", "Part of Sb 5p lies far down, among the s bands, which pull its lower mark down to −10.6 eV, and can pull its centre too, which comes out at −4.17 eV, so neither is given as a value.", "Within 1.5 eV of the Fermi level the density of states, per eV and atom and averaged over about 0.1 eV, is highest (0.81) at the lower end of that range. Within 1.5 eV of the Fermi level it is lowest (0.023) at +1.15 eV."]}, "run_times": {"this_property": ["Our DFT code, r²SCAN+rVV10 single point with density of states (12 atoms, 180 k-points, 1,089-point k-mesh for the density of states): 1.8 min on 16 vCPUs (Intel Xeon)."]}}